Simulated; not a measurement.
{"material": "amorphous SiO₂/largely crystalline HfO₂ with an oxide layer of 75% B and 25% Nb", "family": "dipole layers between amorphous silica and largely crystalline hafnia", "design": {"dopant": "Nb", "codopant": "B", "share": 75}, "added_cations_1e14_per_cm2": {"B": 5.44, "Nb": 1.81}, "method": "Learned potentials made this structure. NEP89 quenched the two films, and PET-MAD relaxed them, and then, with every mass set to 25 u, melted the middle of the stack at 5000 K, held it at 3200 K for 4.5 ps, cooled it to 1400 K in 9 ps and then to 100 K, and relaxed it. r²SCAN at 500 eV (PAW, Γ point, dipole correction) then relaxed it for up to 12 steps, towards 0.12 eV/Å. Atoms tagged 0 stayed where the potentials put them, and those tagged 2 moved as one body. The undoped stacks' and crystalline oxides' values were calculated beforehand in the DFT code, with the same PAW files. A threshold shift is the vacuum step of a blank, which is the same stack with a layer of HfO₂, less this stack's.", "check_against_measurements": "This method missed its check: for six elements, differences between mean shifts were 0.32 V off, where 0.25 was allowed and predicting no change gives 0.44. That supports a large change's direction, and not its size. The other quantities are unchecked. No measured shift was compared for B. No measured shift was compared for Nb.", "limits": "There is no silicon channel, gate metal or fixed charge, and the layer was put at the interface by hand. The potentials have no explicit long-range electrostatics. PET-MAD's energies favour large dipoles more than r²SCAN's do, so it probably exaggerates differences between layers. The slab's free faces can set its gap. The melt's height is fixed by an assumed volume for each oxide, which the added thickness mostly repeats.", "note": "This is one small glass. Its step scatters from glass to glass by 0.6 to 1.2 V, depending on the layer, so only the mean of many is a prediction. A state's shares are as the DFT code divides it among the atoms, and another division would give other shares.", "zero_of_the_shifts": "The blank only adds HfO₂ to HfO₂, which should shift nothing, yet its vacuum step lies 0.26 ± 0.05 V from that of the stack with no layer, for an unknown cause. So the zero of these shifts is unsure by about that much, and those from the blank were mostly more negative than the measured ones. This layer's mean shift is negative from the blank and positive from the stack with no layer, so the calculation doesn't show which way it moves a threshold.", "threshold_shift_of_all_cells_V": {"mean": -0.099, "standard_error": 0.079, "cells": 126, "mean_from_the_stack_with_no_layer": 0.168}, "r2SCAN": {"vacuum_step_hafnia_less_silica_eV": -2.017, "slab_gap_eV": 3.01, "highest_filled_state_shares": {"O": 0.93, "Si": 0.0, "Hf": 0.02, "B": 0.04, "Nb": 0.0}, "lowest_empty_state_shares": {"O": 0.33, "Si": 0.0, "Hf": 0.1, "B": 0.01, "Nb": 0.55}, "threshold_shift_V": 0.373, "largest_force_left_eV_per_angstrom": 0.035, "dopants": {"B": {"effective_coordination_number": 3.22, "oxygen_bond_angstrom": 1.398, "share_of_its_oxygens_on_Si": 0.25, "share_of_its_oxygens_on_Hf": 0.31}, "Nb": {"effective_coordination_number": 4.46, "oxygen_bond_angstrom": 1.904, "share_of_its_oxygens_on_Si": 0.0, "share_of_its_oxygens_on_Hf": 0.64}}, "Si_O_Si_bridges": 45, "oxygens_on_one_Si": 6, "O_O_bonds": 0}, "structure_from_the_learned_potentials": {"cell_angstrom": [10.5, 10.5, 29.0], "elements": "O Si Si O O Si Si O O Si O O Si O O O O O Si O O O O O O O O O Si O O Si O O O Si Si O O O Si O O O Si O O Si O O Si Si Si O Si O O O O Si O O Si Si Si O Si Si O O O O O O Hf O Hf Hf O O O O Hf Hf O Hf O O O O O O Hf Hf O O Hf Hf O O Hf O O Hf Hf O O O O Hf Hf O O Hf O O Hf O O O O O Hf O O Hf O Hf O Hf O O O O Hf O O O Hf O O O O Hf B B O O O Nb B O O O O O O O O Nb B O O O B B", "tags": "0111010000010110100011110101010100000000111101111010001110010101110110011122112221212211122212112211221222211112112111221212121112222212112211211111111111111111111111", "positions_angstrom": [[0.079, 10.281, 7.727], [7.11, 5.338, 14.018], [7.002, 5.846, 11.084], [0.608, 3.47, 9.786], [1.404, 2.57, 7.523], [6.931, 3.281, 9.263], [5.028, 10.358, 7.091], [2.867, 2.865, 5.413], [10.083, 4.404, 7.747], [9.795, 4.608, 6.135], [2.537, 8.238, 8.495], [1.784, 8.762, 17.746], [1.362, 2.436, 5.902], [9.009, 8.93, 11.858], [4.371, 0.441, 10.947], [9.0, 10.304, 5.568], [7.716, 7.134, 10.431], [5.268, 10.115, 8.67], [1.043, 3.939, 8.323], [8.203, 4.44, 5.784], [8.652, 9.206, 9.273], [5.536, 6.259, 11.618], [0.152, 2.463, 11.865], [0.718, 8.853, 10.37], [4.459, 1.349, 6.788], [7.447, 0.547, 16.077], [0.972, 0.906, 5.511], [4.448, 8.275, 10.347], [0.024, 10.211, 6.089], [1.465, 4.695, 12.162], [4.045, 9.175, 6.558], [4.545, 2.054, 11.116], [6.815, 3.069, 7.567], [0.403, 8.743, 5.568], [2.076, 5.134, 7.928], [9.358, 0.05, 8.779], [3.682, 5.298, 8.15], [0.218, 3.483, 5.375], [10.279, 6.094, 5.685], [7.656, 1.917, 5.448], [4.228, 6.755, 10.854], [0.501, 7.245, 12.446], [7.727, 5.454, 12.486], [3.0, 2.673, 11.183], [0.621, 7.326, 6.308], [3.956, 5.611, 9.711], [5.257, 2.404, 12.507], [5.156, 9.722, 10.228], [6.626, 9.56, 10.899], [2.228, 7.192, 6.098], [0.118, 8.751, 11.922], [4.264, 2.882, 6.259], [7.805, 0.562, 6.313], [8.265, 0.832, 7.858], [9.936, 2.476, 10.396], [5.6, 2.54, 9.919], [6.864, 4.813, 9.829], [6.435, 10.212, 6.309], [4.238, 3.925, 7.516], [1.504, 6.223, 11.68], [4.31, 6.599, 7.396], [1.176, 6.379, 10.081], [3.308, 7.849, 7.106], [1.672, 3.084, 12.105], [1.127, 7.762, 9.2], [9.99, 0.927, 9.953], [7.058, 3.302, 5.996], [7.972, 8.703, 10.648], [3.01, 6.771, 11.899], [5.545, 3.432, 5.379], [0.199, 7.421, 7.893], [8.394, 2.861, 9.964], [9.638, 7.104, 19.982], [1.304, 2.026, 15.841], [4.191, 3.702, 22.1], [0.309, 3.704, 23.574], [5.626, 8.991, 19.417], [8.341, 4.142, 16.744], [5.606, 5.456, 21.617], [3.077, 5.451, 21.812], [2.751, 0.2, 23.622], [1.584, 7.24, 19.803], [6.855, 1.951, 23.2], [0.493, 9.02, 19.512], [8.328, 5.452, 21.812], [6.856, 8.95, 23.2], [9.915, 3.753, 20.02], [8.488, 1.92, 18.585], [9.548, 5.512, 17.925], [8.0, 7.2, 23.624], [5.56, 3.704, 23.572], [5.604, 1.954, 21.614], [8.336, 7.186, 18.376], [1.606, 8.949, 23.201], [5.343, 1.659, 15.848], [4.302, 7.294, 20.027], [1.605, 5.45, 23.202], [4.192, 7.202, 22.101], [5.415, 1.937, 18.276], [4.538, 5.81, 17.95], [1.605, 1.951, 23.2], [0.31, 0.204, 23.573], [3.26, 0.842, 17.314], [9.443, 3.702, 22.1], [9.442, 7.203, 22.1], [0.309, 7.206, 23.576], [0.355, 1.955, 21.616], [9.674, 0.096, 20.023], [4.557, 8.485, 17.725], [5.741, 5.355, 19.539], [0.397, 5.451, 19.446], [3.078, 8.95, 21.812], [4.087, 3.356, 16.982], [6.768, 2.08, 19.694], [8.001, 0.2, 23.622], [7.023, 5.894, 17.461], [5.697, 7.08, 16.524], [4.374, 3.671, 19.986], [2.75, 7.198, 23.624], [3.077, 1.953, 21.811], [9.56, 8.828, 18.037], [8.327, 8.952, 21.812], [3.057, 7.267, 18.441], [2.751, 3.701, 23.625], [1.464, 9.935, 15.186], [9.441, 0.202, 22.099], [1.913, 5.564, 17.889], [3.445, 1.878, 19.084], [4.314, 0.157, 19.983], [4.191, 0.202, 22.099], [5.559, 0.206, 23.573], [0.356, 5.456, 21.617], [8.328, 1.953, 21.81], [5.559, 7.205, 23.575], [8.305, 10.475, 17.715], [0.356, 8.955, 21.616], [0.623, 9.868, 12.969], [3.764, 6.408, 15.778], [6.856, 5.45, 23.201], [5.606, 8.955, 21.617], [1.712, 2.925, 18.941], [7.132, 4.003, 19.651], [8.001, 3.7, 23.624], [0.026, 1.892, 19.365], [5.416, 2.593, 16.908], [6.073, 2.768, 13.533], [6.067, 4.078, 13.93], [6.347, 6.622, 14.701], [8.334, 5.027, 15.02], [1.711, 0.022, 16.972], [0.54, 10.393, 14.239], [6.819, 7.224, 19.711], [6.557, 3.419, 16.826], [1.544, 0.341, 19.199], [1.968, 4.196, 15.21], [9.52, 2.75, 16.046], [7.074, 8.538, 17.397], [10.126, 0.822, 14.65], [10.356, 0.78, 17.214], [3.11, 4.867, 16.548], [6.584, 1.327, 15.352], [6.9, 1.821, 14.11], [7.019, 10.448, 19.325], [2.0, 2.483, 13.592], [1.766, 2.881, 14.859], [10.34, 1.687, 15.783]]}, "structure_after_r2SCAN": {"cell_angstrom": [10.5, 10.5, 29.0], "elements": "O Si Si O O Si Si O O Si O O Si O O O O O Si O O O O O O O O O Si O O Si O O O Si Si O O O Si O O O Si O O Si O O Si Si Si O Si O O O O Si O O Si Si Si O Si Si O O O O O O Hf O Hf Hf O O O O Hf Hf O Hf O O O O O O Hf Hf O O Hf Hf O O Hf O O Hf Hf O O O O Hf Hf O O Hf O O Hf O O O O O Hf O O Hf O Hf O Hf O O O O Hf O O O Hf O O O O Hf B B O O O Nb B O O O O O O O O Nb B O O O B B", "tags": "0111010000010110100011110101010100000000111101111010001110010101110110011122112221212211122212112211221222211112112111221212121112222212112211211111111111111111111111", "positions_angstrom": [[0.079, 10.281, 7.727], [7.477, 5.119, 13.744], [7.051, 5.797, 10.924], [0.623, 3.466, 9.787], [1.404, 2.57, 7.523], [6.958, 3.24, 9.23], [5.028, 10.358, 7.091], [2.867, 2.865, 5.413], [10.083, 4.404, 7.747], [9.795, 4.608, 6.135], [2.537, 8.238, 8.495], [2.261, 8.524, 17.425], [1.362, 2.436, 5.902], [9.018, 8.783, 11.85], [4.371, 0.366, 10.941], [9.0, 10.304, 5.568], [7.676, 7.13, 10.289], [5.268, 10.115, 8.67], [1.043, 3.939, 8.323], [8.203, 4.44, 5.784], [8.662, 9.209, 9.27], [5.62, 6.163, 11.589], [0.205, 2.434, 11.846], [0.687, 8.778, 10.323], [4.459, 1.349, 6.788], [7.944, 0.35, 15.73], [0.972, 0.906, 5.511], [4.514, 8.207, 10.33], [0.024, 10.211, 6.089], [1.58, 4.619, 12.128], [4.045, 9.175, 6.558], [4.596, 1.974, 11.076], [6.815, 3.069, 7.567], [0.403, 8.743, 5.568], [2.076, 5.134, 7.928], [9.358, 0.05, 8.779], [3.682, 5.298, 8.15], [0.218, 3.483, 5.375], [10.279, 6.094, 5.685], [7.656, 1.917, 5.448], [4.296, 6.697, 10.858], [0.532, 7.131, 12.415], [7.943, 5.295, 12.18], [3.081, 2.648, 11.042], [0.621, 7.326, 6.308], [3.975, 5.576, 9.71], [5.305, 2.255, 12.492], [5.18, 9.673, 10.215], [6.65, 9.544, 10.9], [2.228, 7.192, 6.098], [0.132, 8.621, 11.863], [4.264, 2.882, 6.259], [7.805, 0.562, 6.313], [8.265, 0.832, 7.858], [9.952, 2.469, 10.399], [5.674, 2.463, 9.915], [6.845, 4.799, 9.668], [6.435, 10.212, 6.309], [4.238, 3.925, 7.516], [1.584, 6.152, 11.658], [4.31, 6.599, 7.396], [1.251, 6.33, 10.063], [3.308, 7.849, 7.106], [1.756, 3.011, 11.985], [1.148, 7.709, 9.181], [9.989, 0.924, 9.953], [7.058, 3.302, 5.996], [7.977, 8.67, 10.62], [3.078, 6.726, 11.907], [5.545, 3.432, 5.379], [0.199, 7.421, 7.893], [8.415, 2.874, 9.973], [10.107, 6.862, 19.667], [1.802, 1.812, 15.69], [4.659, 3.434, 21.778], [0.777, 3.436, 23.253], [6.094, 8.749, 19.117], [8.779, 3.983, 16.438], [6.074, 5.188, 21.295], [3.545, 5.183, 21.49], [3.219, -0.068, 23.301], [2.049, 6.983, 19.459], [7.323, 1.683, 22.879], [0.963, 8.758, 19.189], [8.796, 5.184, 21.49], [7.324, 8.682, 22.879], [10.367, 3.501, 19.693], [8.932, 1.647, 18.302], [10.035, 5.315, 17.608], [8.468, 6.932, 23.302], [6.028, 3.436, 23.25], [6.072, 1.686, 21.293], [8.818, 6.966, 18.063], [2.074, 8.681, 22.88], [5.815, 1.4, 15.564], [4.758, 7.018, 19.702], [2.073, 5.182, 22.881], [4.66, 6.934, 21.78], [5.88, 1.708, 17.979], [5.064, 5.57, 17.617], [2.073, 1.683, 22.878], [0.778, -0.064, 23.252], [3.77, 0.578, 17.02], [9.911, 3.434, 21.778], [9.91, 6.935, 21.779], [0.777, 6.938, 23.255], [0.823, 1.687, 21.295], [10.142, -0.17, 19.705], [5.023, 8.271, 17.446], [6.209, 5.104, 19.23], [0.876, 5.182, 19.115], [3.546, 8.682, 21.49], [4.577, 3.128, 16.635], [7.236, 1.824, 19.39], [8.469, -0.068, 23.301], [7.527, 5.704, 17.088], [6.162, 6.907, 16.226], [4.828, 3.427, 19.669], [3.218, 6.93, 23.303], [3.545, 1.685, 21.489], [10.034, 8.595, 17.715], [8.795, 8.684, 21.49], [3.525, 7.017, 18.095], [3.219, 3.433, 23.304], [1.844, 9.765, 14.91], [9.909, -0.066, 21.777], [2.428, 5.259, 17.624], [3.908, 1.627, 18.792], [4.785, -0.101, 19.671], [4.659, -0.066, 21.778], [6.027, -0.062, 23.251], [0.824, 5.188, 21.296], [8.796, 1.685, 21.489], [6.027, 6.937, 23.254], [8.755, 10.232, 17.391], [0.824, 8.687, 21.294], [0.754, 9.751, 12.802], [4.163, 6.301, 15.568], [7.324, 5.182, 22.88], [6.074, 8.687, 21.296], [2.178, 2.665, 18.663], [7.598, 3.756, 19.334], [8.469, 3.432, 23.303], [0.474, 1.642, 19.049], [5.891, 2.349, 16.608], [6.322, 2.583, 13.339], [6.394, 3.896, 13.73], [6.78, 6.432, 14.423], [8.753, 4.758, 14.657], [2.199, -0.196, 16.692], [0.848, 10.261, 14.06], [7.283, 6.969, 19.381], [7.037, 3.17, 16.529], [2.015, 0.084, 18.888], [2.415, 3.986, 14.978], [10.078, 2.631, 15.955], [7.545, 8.343, 17.094], [10.507, 0.718, 14.523], [10.819, 0.569, 16.969], [3.618, 4.656, 16.24], [7.044, 1.104, 15.016], [7.256, 1.64, 13.765], [7.479, 10.198, 19.02], [2.182, 2.284, 13.388], [2.145, 2.674, 14.668], [10.811, 1.505, 15.678]]}, "run_times": ["melt and quench of 2 cells with the learned potential PET-MAD, 64 runs (166 atoms): 2,622 to 7,358 s each on 4 vCPUs (AMD EPYC, Intel Xeon).", "r²SCAN relaxation, 128 runs (166 atoms): 108 to 1,376 s each on 16 vCPUs (AMD EPYC, Intel Xeon).", "HSE06 single point, 4 runs (166 atoms): 600 to 848 s each on 16 vCPUs (AMD EPYC, Intel Xeon)."]}